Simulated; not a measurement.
{"formula": "Sr4InSnN2", "space_group": "Amm2", "property": "relaxed structure and formation energy", "method": {"name": "r²SCAN+rVV10", "program": "dft"}, "notes": ["A learned potential took the relaxation's first steps, and DFT finished it. No distortion of lower symmetry was looked for, except any that an order of spins or orbitals brings, so the crystal may be unstable against one.", "The values with spin–orbit coupling rest on a further run, with no atom moved. All the others leave it out.", "The hull is built from a list of measured and predicted phases of these elements, in the same method. Most of those were relaxed by a learned potential and then loosely by DFT, which in a few left the potential's cell as it was.", "The states at the Fermi level are averaged over about 0.1 eV.", "A label such as Sr1 counts that element's sites, in the structure's order.", "The formation energy is relative to fcc Sr (ferromagnetic in r²SCAN+rVV10, unlike the real metal; the moments lower that metal by about 8 meV per Sr atom), fcc In, grey Sn and N₂ molecules.", "Our list of phases has no other structure of this formula, so none was compared."], "values": {"formation_energy_eV_per_atom": -0.728, "energy_above_hull_meV_per_atom": 53, "cohesive_energy_eV_per_atom": 3.66, "band_gap_eV": 0.0, "states_at_fermi_level_per_eV_per_atom": 0.27, "unenhanced_sommerfeld_coefficient_mJ_per_K2_per_mol_of_atoms": 0.64, "density_g_per_cm3": 5.02, "volume_Å3_per_atom": 25.3, "magnetic_order": "none", "formation_energy_with_spin_orbit_eV_per_atom": -0.729, "band_gap_with_spin_orbit_eV": 0.0, "states_at_fermi_level_with_spin_orbit_per_eV_per_atom": 0.27, "dimensions_of_bonding": 3, "is_polar": true, "nearest_neighbours_Å": {"Sr–N": 2.53, "In–Sn": 3.08}, "neighbours": {"Sr1": "4 N (2 at 2.58 and 2 at 2.64 Å), 7 Sr (4 at 3.49, 1 at 3.52 and 2 at 3.70 Å) and 1 In at 3.72 Å", "Sr2": "2 N at 2.53 Å (94° apart), 3 Sr (1 at 3.52 and 2 at 3.70 Å), 4 Sn at 3.58 Å and 2 In at 3.73 Å", "Sr3": "2 N at 2.53 Å (94° apart), 3 Sr (1 at 3.53 and 2 at 3.70 Å), 4 In at 3.57 Å and 2 Sn at 3.71 Å", "Sr4": "4 N (2 at 2.59 and 2 at 2.64 Å), 7 Sr (4 at 3.49, 1 at 3.53 and 2 at 3.70 Å) and 1 Sn at 3.74 Å", "In": "2 Sn at 3.08 Å (116° apart), 7 Sr (4 at 3.57, 1 at 3.72 and 2 at 3.73 Å) and 2 In at 3.70 Å", "Sn": "2 In at 3.08 Å (116° apart), 7 Sr (4 at 3.58, 2 at 3.71 and 1 at 3.74 Å) and 2 Sn at 3.70 Å", "N1 and N2": "6 Sr at 2.53 to 2.64 Å [NSr₆ octahedron, angles 84 to 96°]"}, "lowest_mixture_of_other_formulas": [{"formula": "Sr7Sn3N2", "space_group": "Pmna", "share_of_atoms": 0.5, "formation_energy_eV_per_atom": -0.853, "structure_is_from": "OQMD"}, {"formula": "Sr5In2N4", "space_group": "Cmce", "share_of_atoms": 0.344, "formation_energy_eV_per_atom": -0.726, "structure_is_by_analogy": true}, {"formula": "SrIn2", "space_group": "P6_3/mmc", "share_of_atoms": 0.094, "formation_energy_eV_per_atom": -0.626, "structure_is_from": "the Materials Project"}, {"formula": "SrN2", "space_group": "I4/mmm", "share_of_atoms": 0.062, "formation_energy_eV_per_atom": -0.73, "structure_is_from": "the Materials Project"}], "energy_above_that_mixture_meV_per_atom": 53}, "structure": {"cell": {"a": 5.222, "b": 3.7, "c": 20.953}, "sites": [["Sr", "2a", 0, 0, 0], ["Sr", "2a", 0, 0, 0.1681], ["Sr", "2b", 0.5, 0, 0.3981], ["Sr", "2b", 0.5, 0, 0.5664], ["In", "2a", 0, 0, 0.8225], ["Sn", "2b", 0.5, 0, 0.7448], ["N", "2a", 0, 0, 0.5857], ["N", "2b", 0.5, 0, 0.9801]], "relaxed_in": "r²SCAN+rVV10", "before_relaxation": {"source": "a calculated one from the Open Quantum Materials Database", "space_group": "Amm2", "cell": {"a": 5.284, "b": 3.703, "c": 21.047}, "sites": [["Sr", "2a", 0, 0, 0], ["Sr", "2a", 0, 0, 0.169], ["Sr", "2b", 0.5, 0, 0.3989], ["Sr", "2b", 0.5, 0, 0.5681], ["In", "2a", 0, 0, 0.8243], ["Sn", "2b", 0.5, 0, 0.7455], ["N", "2a", 0, 0, 0.5862], ["N", "2b", 0.5, 0, 0.9815]]}}, "notes_on_the_results": {"notes": ["Through their 4 N, Sr1 and Sr4 each share edges with 5 Sr, and corners with 10 Sr (Sr–N–Sr 91 to 179°). Through their 2 N, Sr2 and Sr3 each share an edge with 1 Sr, and corners with 8 Sr (Sr–N–Sr 94 to 179°). That count leaves out In and Sn.", "No moments survive from a start with parallel spins."], "on_the_method": {"known_error": "On compounds with a large volume per atom in our tests, it missed measured formation enthalpies by 0.06 eV per atom and volumes by 1.7% on average. Its competing phases and elements may have used any of our builds. Put on one zero, their energies agreed within 0.13 meV per atom in nine of ten, but about one magnetic run in fifty ended in another state."}}, "run_times": {"relaxation_and_ground_state": ["The learned potential PET-MAD, first guess at the structure, which DFT may not use (8 atoms): 10 s on 4 vCPUs (AMD EPYC).", "r²SCAN+rVV10 single point, 3 runs (8 atoms): from 13 s (160 k-points, light settings) to 33 s (48 k-points, spin-polarised) on 4 vCPUs (AMD EPYC), summing to 70 s.", "r²SCAN+rVV10 single point (8 atoms, 450 k-points): 13 s on 16 vCPUs (AMD EPYC).", "r²SCAN+rVV10 relaxation, 2 runs (8 atoms): 14 s (200 k-points, 6 steps) and 22 s (450 k-points, 5 steps) on 16 vCPUs (AMD EPYC).", "r²SCAN+rVV10 single point with band energies (8 atoms, 288 k-points, bands at 220 k-points): 20 s on 16 vCPUs (AMD EPYC).", "r²SCAN+rVV10 single point with density of states (8 atoms, 120 k-points, 960-point k-mesh for the density of states): 19 s on 16 vCPUs (AMD EPYC).", "r²SCAN+rVV10+SOC single point with density of states (8 atoms, 120 k-points, 960-point k-mesh for the density of states): 39 s on 16 vCPUs (AMD EPYC).", "Together these used 39 vCPU-minutes."]}}